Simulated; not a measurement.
{"property": "binding of a point defect to a dislocation", "host": "ZnTe", "host_structure": "zinc-blende", "dislocation": "perfect screw dislocation", "burgers_vector": "1/2⟨110⟩, 4.32 Å long", "line": "⟨110⟩", "form": "another bonding, which relaxed from the start 'glide set, reconstructed with a double period'", "defect": "interstitial Ag", "series": ["Interstitials at the perfect screw dislocation (glide set) in ZnTe, by defect", "Interstitial Ag at the dislocations of ZnTe, by dislocation"], "definition": "The defect's energy in the perfect crystal less that at its best place found at the core, each over the same cell without it, so that a positive value means attraction. The defect is defined by the atoms added and removed, and may take any shape. The main value has the Fermi level at the middle of each method's own gap, and on each side the charge that HSE06 makes stable there, among those found. The cores' own bands keep their filling.", "cell": "A periodic cell of 576 atoms, 17.3 Å long along the line, has two straight dislocations of opposite sign. Each lies 21 Å from the nearest other, and the cell was strained to cancel its mean stress, except along the line. They were begun undissociated, and the cell is too small for widely split partials. One dislocation takes the defect.", "method": "Plane-wave PAW DFT in our DFT code, at 0 K, with no vibrations or spin–orbit coupling. Every run has a cutoff of 330 eV (the middle of its fade, and below the program's default for many elements), with our DFT code's larger frozen core for Te, and Gaussian smearing of 0.01 eV. r²SCAN relaxed the structures, at its own lattice. The values in HSE06 and a dielectric-dependent r²SCAN hybrid (12.7% exact exchange, which is 1/ε∞ in r²SCAN) are single points on those. Each supercell's energy follows our DFT code's search for lower electronic states, magnetic ones included. The reference is a perfect supercell of 576 atoms with the same length along the line. Forces are under 0.02 eV/Å, at the k-point (¼, ¼, ¼). Charged cells have Kumagai and Oba's correction, with r²SCAN's static permittivity (a mean of 10.5), and the two cells are aligned by the potential at the atoms farthest from the cores. A charge counts only where our own test finds its carriers bound to the defect, and not spread through the cell or along a core. A carrier that only a hybrid's own relaxation would trap is missed.", "search": "At the core the learned potential PET-MAD made 96 relaxations, from unlike hollows and other places and from random leaps. At each charge of the main search another learned potential relaxed 76 starts. In 248 more in all, the interstitial had changed places with a near atom. DFT relaxed 29 structures: the lowest of those, and at other charges its own lowest. The perfect crystal was searched likewise, with 14 in DFT.", "known_errors": "This kind of calculation missed its small check against measurements. In Si, r²SCAN binds neutral O 44% and neutral B 90% more strongly than measured, and neutral Au 53% more weakly, though measurements average over sites. A weaker check of sites, mostly against images of nitride alloys, passed with 9 of 10: in eight cases in GaN, AlN and diamond (four from one experiment) r²SCAN puts the solute on the observed side of the core, as its size alone would, and in GaN it picks the dislocation that gathers more Al, but not the one that gathers more Mg. Binding energies in other hosts, and the charge levels, are unchecked. In 15 repeats, a cell with 1.8 times the atoms changed r²SCAN's binding by 0.025 eV (3%) on average, and by up to 0.08 eV (20%) for a charged dopant in GaAs. In 5, a longer line changed it by 0.016 eV (1%) on average. In 29 random cases, two searches from different seeds, one twice as wide and neither with exchanges of atoms, gave main values within 0.05 eV in 25. For a vacancy and an interstitial in SiC they differed by 0.6 and 0.7 eV (19 and 66%). In 6 cases the energy at some charge differed by over 0.1 eV, so the other charges and the levels are less sure. On 67 bindings in 14 semiconductors, r²SCAN in VASP differed by 0.024 eV (2%) on average, and at most by 0.18 eV (43%), for Cu in InP. That leaves out five in which VASP ended in another spin state, and those in which it gave no value. In 58 tests of r²SCAN, PBEsol and RPBE on small cells, these settings gave forces within 0.5% of those at 600 eV with the default cores.", "doubts": ["Some of these results are doubtful; see the notes after them."], "charge": {"at_the_core": 1, "in_the_perfect_crystal": 1}, "binding_energy_eV": {"r²SCAN": 0.83, "HSE06": 0.84, "dielectric-dependent r²SCAN hybrid": 0.86}, "agreement": "All find attraction. They span 0.03 eV, or 4% of their mean size.", "by_charge": {"+3": {"r²SCAN at the core": "2 Te + 2 Zn at 2.68–3.31 Å, 0.0 μB, but not stable while the clean core is neutral, so the core itself may hold these carriers", "r²SCAN in the perfect crystal": "leaves holes in a band"}, "+2": {"r²SCAN at the core": "2 Te + 2 Zn at 2.67–3.20 Å, 1.0 μB", "r²SCAN in the perfect crystal": "not calculated"}, "+1": {"r²SCAN at the core": "2 Te + 2 Zn at 2.62–3.03 Å, 0.0 μB", "r²SCAN in the perfect crystal": "4 Zn + 6 Te at 2.76–3.10 Å, 0.0 μB", "binding_eV": {"r²SCAN": 0.83, "HSE06": 0.84}}, "0": {"r²SCAN at the core": "4 Zn + 2 Te at 2.64–3.20 Å, 1.0 μB", "r²SCAN in the perfect crystal": "1 Zn + 4 Te at 2.55–2.84 Å, 1.0 μB, and metastable, as freeing carriers to a band gains 0.05 eV"}, "−1": {"r²SCAN at the core": "1 Zn + 4 Te at 2.67–2.91 Å, 0.0 μB", "r²SCAN in the perfect crystal": "1 Zn + 4 Te at 2.63–2.84 Å, 0.0 μB", "binding_eV": {"r²SCAN": 2.07, "HSE06": 1.99}}, "−3": {"r²SCAN at the core": "changes the other dislocation's bonds, probably by passing carriers to it", "r²SCAN in the perfect crystal": "leaves electrons in a band"}}, "charge_levels": {"about": "Transitions between the charges that count, in eV above the perfect crystal's valence edge, so with no shallow, hydrogen-like ones. HSE06 has only the charges that r²SCAN makes stable, or nearly so, in or near its gap, at the core or in the crystal. The core's are given only within the window in which the clean core stays neutral, as judged by the clean array's bands and by opening or forming a bond to trap two carriers, with like trials of one. Here it's narrowed by a deeper trap, which separate runs found by relaxing a guest's charged form without the guest.", "r²SCAN": {"crystal's_gap": 1.8, "in_the_perfect_crystal": {"+1/−1": 1.64}, "window": [0.12, 1.45], "at_the_core": {"+2/+1": 0.24, "+1/−1": 1.02}, "binding_eV_with_the_Fermi_level_at_the_window's_ends": [0.95, 1.68]}, "HSE06": {"crystal's_gap": 2.24, "in_the_perfect_crystal": {"+1/−1": 1.98}, "window": [0.3, 1.84], "at_the_core": {"+2/+1": 0.45, "+1/−1": 1.41}, "binding_eV_with_the_Fermi_level_at_the_window's_ends": [0.99, 1.7]}}, "by_place": {"about": "r²SCAN's binding at each unlike place that it relaxed, with the charge +1 there and in the perfect crystal.", "columns": ["x from the core's middle (Å)", "y", "the clean site's volume (% over the crystal's)", "nearest atoms", "binding (eV)"], "rows": [[4.4, -1.0, -0.7, "2 Te + 2 Zn at 2.62–3.03 Å", 0.83], [4.6, -0.8, -0.8, "2 Te + 1 Zn at 2.62–2.74 Å", 0.81], [0.8, -0.6, 5.9, "2 Te + 2 Zn at 2.62–2.86 Å", 0.8], [4.0, -1.0, 1.0, "3 Te + 2 Zn at 2.60–3.17 Å", 0.73], [4.7, 0.6, -0.1, "4 Te + 4 Zn at 2.79–3.17 Å", 0.67]]}, "structures_in_r²SCAN": {"about": "Of the main states. Atoms are given in Å from the guest, with z along the line, and at the core y normal to {111}. The crystal's nearest neighbours are 2.65 Å apart. An interstitial's clean site is the six nearest atoms of the clean cell. A Löwdin charge depends on its basis, and suits only a comparison of the two places.", "clean_core": {"period_ang": 4.32, "in_8.65_ang_of_line": {"rings_of_3_4_5_or_7_atoms": {}, "atoms_without_their_four_usual_neighbours": {"Te bonded to 3 Zn": 2, "Zn bonded to 3 Te": 2}}, "shortest_and_longest_bonds_ang": {"Zn–Te": [2.5, 2.8]}, "least_and_greatest_bond_angle_deg": [86, 134]}, "at_the_core": {"ang_from_the_core's_middle": 4.5, "clean_site's_Voronoi_volume_percent_over_the_crystal's": -0.7, "electron's_potential_energy_at_the_clean_site_over_the_far_atoms'_eV": 0.13, "nearest_atoms": "2 Te + 2 Zn at 2.62–3.03 Å", "host_atoms_that_moved_over_0.3_bonds": 4, "Lowdin_charge_e": 0.34, "moment_added_to_the_cell_muB": 0.0, "charge_correction_eV": 0.05, "atoms": ["Ag 0.00 0.00 0.00", "Te 0.12 0.07 -2.62", "Te 0.05 0.04 2.63", "Zn -2.06 1.21 1.45", "Zn 0.07 -2.48 1.73", "Zn 2.48 1.13 -1.99", "Te -3.42 0.30 -0.72", "Te 1.28 -3.35 -0.45", "Zn 2.45 1.10 2.43", "Te 3.66 0.21 0.18", "Zn 0.07 -2.55 -2.72", "Zn -2.20 1.22 -2.99", "Te -2.46 -3.29 1.38", "Te -1.67 3.82 1.35", "Zn -3.69 -2.38 -0.82", "Zn 3.75 -2.44 -0.16", "Te 2.19 3.71 -1.33"]}, "in_the_perfect_crystal": {"nearest_atoms": "4 Zn + 6 Te at 2.76–3.10 Å", "host_atoms_that_moved_over_0.3_bonds": 0, "Lowdin_charge_e": 0.49, "moment_added_to_the_cell_muB": 0.0, "charge_correction_eV": 0.06, "atoms": ["Ag 0.00 0.00 0.00", "Zn 0.00 2.76 0.00", "Zn 1.31 -0.92 -2.25", "Zn -2.60 -0.92 0.00", "Zn 1.30 -0.92 2.25", "Te -2.53 1.79 0.00", "Te 1.27 1.79 -2.19", "Te -1.26 -1.79 -2.19", "Te 1.27 1.79 2.19", "Te -1.26 -1.79 2.19", "Te 2.53 -1.79 0.00"]}}, "notes_on_the_results": {"doubts": ["Atoms over two bonds from the defect moved by up to 1.3 Å, so the core has shifted or been rebuilt, and the value holds for one defect in each 17 Å of line."]}, "run_times": ["r²SCAN relaxation of the host alone in the dipole's cell, with a search for lower electronic states, in our DFT code (576 atoms): 56 s on one H100.", "a search of a defect's sites and shapes, with the learned potential PET-MAD, 2 runs (576 atoms): 383 to 584 s each on 16 vCPUs (AMD EPYC 9755).", "r²SCAN relaxation of the defect in the dipole's cell, with a search for lower electronic states, in our DFT code, 29 runs (577 atoms): 71 to 218 s each on one H100.", "relaxations with a learned potential, and not DFT, 17 runs (577 atoms): 9 to 32 s each on one shared H100.", "r²SCAN relaxation of the host after the guest has left, in the dipole's cell, with a search for lower electronic states, in our DFT code, 10 runs (576 atoms): 60 to 80 s each on one H100.", "HSE06 single point of the defect in the dipole's cell, with a search for lower electronic states, in our DFT code, 5 runs (577 atoms): 142 to 158 s each on one H100.", "HSE06 single point of the host alone in the dipole's cell, with a search for lower electronic states, in our DFT code (576 atoms): 124 s on one H100.", "r²SCAN relaxation of carriers that the clean core traps, in the dipole's cell, with a search for lower electronic states, in our DFT code, 8 runs (576 atoms): 65 to 171 s each on one H100.", "HSE06 single point of carriers that the clean core traps, in the dipole's cell, with a search for lower electronic states, in our DFT code (576 atoms): 128 s on one H100.", "dielectric-dependent r²SCAN hybrid single point of the defect in the dipole's cell, with a search for lower electronic states, in our DFT code (577 atoms): 203 s on one H100.", "dielectric-dependent r²SCAN hybrid single point of the host alone in the dipole's cell, with a search for lower electronic states, in our DFT code (576 atoms): 191 s on one H100.", "r²SCAN relaxation of the host alone in the perfect supercell, with a search for lower electronic states, in our DFT code (576 atoms): 49 s on one H100.", "r²SCAN relaxation of the defect in the perfect supercell, with a search for lower electronic states, in our DFT code, 14 runs (577 atoms): 65 to 122 s each on one H100.", "HSE06 single point of the defect in the perfect supercell, with a search for lower electronic states, in our DFT code, 2 runs (577 atoms): 143 to 167 s each on one H100.", "HSE06 single point of the host alone in the perfect supercell, with a search for lower electronic states, in our DFT code (576 atoms): 127 s on one H100.", "dielectric-dependent r²SCAN hybrid single point of the defect in the perfect supercell, with a search for lower electronic states, in our DFT code (577 atoms): 191 s on one H100.", "dielectric-dependent r²SCAN hybrid single point of the host alone in the perfect supercell, with a search for lower electronic states, in our DFT code (576 atoms): 191 s on one H100."]}